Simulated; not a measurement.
{"formula": "C20H6F12O12S4", "space_group": "P-1", "property": "electric field gradients and quadrupole couplings", "method": {"name": "r²SCAN+rVV10", "program": "dft", "known_error": "In our tests on 74 crystals, 83 quadrupole couplings of various elements lay typically 10% from the measured ones, and within 25% four times in five, though small ones can be far off."}, "notes": ["The gradients are for atoms at rest. Vzz is the tensor's principal value of largest size. A coupling is the size of eQVzz/h, for the isotope's tabulated quadrupole moment Q (Stone, IAEA, INDC(NDS)-0833, 2021). A site's number counts its element's sites in the structure's order.", "Our tests had no ²H. Where water or a CH₃, NH₃ or NH₄ group turns, a measured coupling is an average, and can be far smaller.", "The remaining notes are on the crystal's structure and ground state.", "In a crystal of molecules, the gap in r²SCAN+rVV10 was typically 35 to 45% narrower than by G₀W₀ in our tests."], "caution": "Some of these results are doubtful; see the notes after them.", "structure": {"cell": {"a": 4.87, "b": 9.333, "c": 13.952, "alpha": 102.05, "beta": 95.52, "gamma": 98.2}, "sites": [["C", "2i", 0.0025, 0.2139, 0.1453], ["C", "2i", 0.0939, 0.9564, 0.0166], ["C", "2i", 0.1059, 0.2237, 0.4435], ["C", "2i", 0.144, 0.8256, 0.9525], ["C", "2i", 0.1766, 0.1275, 0.1781], ["C", "2i", 0.2347, 0.9974, 0.1147], ["C", "2i", 0.3241, 0.5681, 0.3154], ["C", "2i", 0.3365, 0.7432, 0.9854], ["C", "2i", 0.4279, 0.9134, 0.1453], ["C", "2i", 0.4795, 0.7888, 0.0804], ["H", "2i", 0.3799, 0.6452, 0.9366], ["H", "2i", 0.3675, 0.2741, 0.8956], ["H", "2i", 0.4572, 0.0537, 0.7811], ["O", "2i", 0.0226, 0.0354, 0.6907], ["O", "2i", 0.0452, 0.6586, 0.7903], ["O", "2i", 0.1098, 0.4067, 0.8036], ["O", "2i", 0.2718, 0.4796, 0.1177], ["O", "2i", 0.3134, 0.17, 0.2746], ["O", "2i", 0.4607, 0.0389, 0.4014], ["S", "2i", 0.0987, 0.501, 0.1943], ["S", "2i", 0.2164, 0.0732, 0.3532], ["F", "2i", 0.0227, 0.167, 0.5172], ["F", "2i", 0.0997, 0.7225, 0.5986], ["F", "2i", 0.1637, 0.568, 0.3873], ["F", "2i", 0.3235, 0.3324, 0.4777], ["F", "2i", 0.4495, 0.7052, 0.32], ["F", "2i", 0.4874, 0.519, 0.6757]], "relaxed_in": "r²SCAN+rVV10", "starting_structure": "a measured one from the Crystallography Open Database"}, "values": {"sites": {"C1": {"Vzz_1e21_V_per_m2": 3.82, "asymmetry": 0.75}, "C2": {"Vzz_1e21_V_per_m2": 2.32, "asymmetry": 0.08}, "C3": {"Vzz_1e21_V_per_m2": -2.78, "asymmetry": 0.05}, "C4": {"Vzz_1e21_V_per_m2": 2.19, "asymmetry": 0.57}, "C5": {"Vzz_1e21_V_per_m2": 3.71, "asymmetry": 0.8}, "C6": {"Vzz_1e21_V_per_m2": 2.18, "asymmetry": 0.57}, "C7": {"Vzz_1e21_V_per_m2": -2.71, "asymmetry": 0.05}, "C8": {"Vzz_1e21_V_per_m2": 3.0, "asymmetry": 0.25}, "C9": {"Vzz_1e21_V_per_m2": 2.99, "asymmetry": 0.26}, "C10": {"Vzz_1e21_V_per_m2": 3.43, "asymmetry": 0.09}, "H1": {"Vzz_1e21_V_per_m2": 2.83, "asymmetry": 0.08, "isotope": "2H", "quadrupole_coupling_size_MHz": 0.195, "highest_NQR_line_MHz": 0.15}, "H2": {"Vzz_1e21_V_per_m2": 2.82, "asymmetry": 0.05, "isotope": "2H", "quadrupole_coupling_size_MHz": 0.195, "highest_NQR_line_MHz": 0.149}, "H3": {"Vzz_1e21_V_per_m2": 2.81, "asymmetry": 0.07, "isotope": "2H", "quadrupole_coupling_size_MHz": 0.194, "highest_NQR_line_MHz": 0.149}, "O1": {"Vzz_1e21_V_per_m2": 10.9, "asymmetry": 0.15, "Vzz_axis": "towards a neighbouring S", "isotope": "17O", "quadrupole_coupling_size_MHz": 6.74, "highest_NQR_line_MHz": 2.01}, "O2": {"Vzz_1e21_V_per_m2": 17.5, "asymmetry": 0.82, "Vzz_axis": "at 33° to its shortest bond (to C)", "isotope": "17O", "quadrupole_coupling_size_MHz": 10.8, "highest_NQR_line_MHz": 2.94}, "O3": {"Vzz_1e21_V_per_m2": 10.8, "asymmetry": 0.08, "Vzz_axis": "towards a neighbouring S", "isotope": "17O", "quadrupole_coupling_size_MHz": 6.69, "highest_NQR_line_MHz": 2.0}, "O4": {"Vzz_1e21_V_per_m2": 10.9, "asymmetry": 0.15, "Vzz_axis": "towards a neighbouring S", "isotope": "17O", "quadrupole_coupling_size_MHz": 6.76, "highest_NQR_line_MHz": 2.02}, "O5": {"Vzz_1e21_V_per_m2": 17.4, "asymmetry": 0.82, "Vzz_axis": "at 33° to its shortest bond (to C)", "isotope": "17O", "quadrupole_coupling_size_MHz": 10.8, "highest_NQR_line_MHz": 2.94}, "O6": {"Vzz_1e21_V_per_m2": 10.7, "asymmetry": 0.1, "Vzz_axis": "towards a neighbouring S", "isotope": "17O", "quadrupole_coupling_size_MHz": 6.62, "highest_NQR_line_MHz": 1.98}, "S1": {"Vzz_1e21_V_per_m2": 7.55, "asymmetry": 0.43, "isotope": "33S", "quadrupole_coupling_size_MHz": 12.7, "highest_NQR_line_MHz": 6.52}, "S2": {"Vzz_1e21_V_per_m2": 7.7, "asymmetry": 0.48, "isotope": "33S", "quadrupole_coupling_size_MHz": 12.9, "highest_NQR_line_MHz": 6.71}, "F1": {"Vzz_1e21_V_per_m2": 27.8, "asymmetry": 0.05}, "F2": {"Vzz_1e21_V_per_m2": 27.7, "asymmetry": 0.05}, "F3": {"Vzz_1e21_V_per_m2": 27.7, "asymmetry": 0.04}, "F4": {"Vzz_1e21_V_per_m2": 27.6, "asymmetry": 0.04}, "F5": {"Vzz_1e21_V_per_m2": 27.8, "asymmetry": 0.05}, "F6": {"Vzz_1e21_V_per_m2": 27.7, "asymmetry": 0.05}}}, "ground_state": {"method": "r²SCAN+rVV10", "program": "dft", "energy_above_hull_meV_per_atom": 288, "magnetic_order": "none"}, "notes_on_the_results": {"notes": ["By Löwdin's projections, O2's p orbital along the axis of Vzz holds 1.30 electrons, and the two across it 1.75 each on average; O4's p orbital along the axis of Vzz holds 1.45 electrons, and the two across it 1.72 each on average; O5's p orbital along the axis of Vzz holds 1.30 electrons, and the two across it 1.75 each on average. These counts move charge from anions to cations, so they compare only between sites with like neighbours, and to about 0.03 electron. In our tests such counts followed large changes of a gradient, but not always those of about 10%.", "Where the asymmetry is near 1, Vzz's sign and axis say little."]}, "run_times": {"this_property": ["r²SCAN+rVV10 single point with electric field gradients (54 atoms, 84 k-points): 71 s on 16 vCPUs (Intel Xeon).", "r²SCAN+rVV10 single point (54 atoms, 84 k-points): 90 s on 16 vCPUs (Intel Xeon).", "Together these used 43 vCPU-minutes."]}}